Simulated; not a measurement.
{"formula": "Sc6As3P2S", "space_group": "C2/m", "property": "plasma frequency and Fermi velocity", "method": {"name": "r²SCAN", "program": "The DFT code and BoltzTraP2 26.3.1", "known_error": "In our tests on 28 metals, its plasma frequencies missed the measured ones by 13% in the median and were mostly too high, most of all in the magnets Fe and FeSn, at 1.7 and 2.6 times the measured."}, "notes": ["BoltzTraP2 interpolated the bands from 262 irreducible k-points. The sums over the Fermi surface are at 300 K, without spin–orbit coupling. The plasma frequency is Drude's, unscreened. All electrons are taken to have one mean free path λ, which isn't calculated. Correlations that make electrons heavier are left out."], "values": {"plasma_frequency_eV": 3.41, "rms_fermi_velocity_1e5_m_per_s": 7.07, "resistivity_times_mean_free_path_1e-16_ohm_m2": 30.7, "lowest_plasma_frequency_eV": 3.03, "highest_plasma_frequency_eV": 3.65, "resistivity_times_mean_free_path_along_best_axis_1e-16_ohm_m2": 27.2, "resistivity_times_mean_free_path_along_worst_axis_1e-16_ohm_m2": 38.2}, "structure": {"cell": {"a": 16.575, "b": 3.803, "c": 7.615, "beta": 103.27}, "sites": [["Sc", "4i", 0.167, 0, 0.5891], ["Sc", "4i", 0.1687, 0, 0.0791], ["Sc", "4i", 0.4979, 0, 0.2483], ["As", "2a", 0, 0, 0], ["As", "4i", 0.3346, 0, 0.666], ["P", "4i", 0.334, 0, 0.1681], ["S", "2c", 0, 0, 0.5]], "relaxed_in": "r²SCAN", "starting_structure": "a calculated one from the Alexandria database"}, "ground_state": {"method": "r²SCAN", "program": "dft", "energy_above_hull_meV_per_atom": 7, "magnetic_order": "none"}, "notes_on_the_results": {"notes": ["The plasma frequency is 3.65 eV along b, 3.52 at 4° from the normal to the ab plane and 3.03 at 4° from a, with a root mean square of 3.41. On their own k-mesh, these sums have 0.17 states per eV and atom at the Fermi level.", "The resistivity times λ is 27.2 × 10⁻¹⁶ Ω m² along b, 28.8 normal to the ab plane and 38.2 along a, with a harmonic mean of 30.7."]}, "run_times": {"this_property": ["r²SCAN single point with band energies, 3 runs (12 atoms, 200 k-points): from 11 s (bands at 86 k-points) to 18 s (bands at 320 k-points) on 16 vCPUs (AMD EPYC), summing to 45 s.", "BoltzTraP2, band interpolation and Boltzmann transport, 2 runs (12 atoms): 5 s (4 bands, 86 irreducible k-points) and 6 s (5 bands, 262 irreducible k-points) on 4 vCPUs (AMD EPYC).", "Together these used 13 vCPU-minutes."]}}